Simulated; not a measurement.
{"defect": "a vacancy of O", "passivant": "F", "place": "1.9 Å into the amorphous Al₂O₃ from interface 1, bixbyite In₂O₃(001) under amorphous Al₂O₃", "stack": "amorphous Al₂O₃ on bixbyite In₂O₃(001)", "series": ["the passivants of one O vacancy (at O203, a vacancy of O) in a stack of amorphous Al₂O₃ on bixbyite In₂O₃(001), by the passivant", "F at the O vacancy of amorphous Al₂O₃ in a stack of amorphous Al₂O₃ on bixbyite In₂O₃(001), by its depth at interface 1, bixbyite In₂O₃(001) under amorphous Al₂O₃"], "model": "The clean cell has 230 atoms and is 10.2 × 10.2 Å in the plane. It repeats 15 Å of bixbyite In₂O₃ and 12 Å of amorphous Al₂O₃, with no vacuum. The periodic stack has 15 Å of bixbyite In₂O₃(001), at its own lattice, and 12 Å of amorphous Al₂O₃, with two abrupt interfaces and no hydrogen. The glass was melted and quenched between the crystal's faces, with springs to keep the crystal whole, on the learned potential NEP89, and then annealed on the learned potential PET-MAD, while a restraint kept the layers from polarising along the normal. This one was chosen from 8 that r²SCAN relaxed, by their energies, gaps, built-in fields and odd coordinations. r²SCAN aged it by keeping whichever of 140 local disturbances lowered it, and relaxed its atoms and its period. It is one model of many possible local structures. The disorder of so small a cell leaves a built-in field of about 0.5 V/nm in the film, in HSE06, which shifts its levels with depth.", "method": "Plane-wave PAW DFT in our DFT code, with waves that fade out about a cutoff of 510 eV and end at 561, the one k-point (¼, ¼, ¼) and 0.01 eV of Gaussian smearing. The meta-GGA r²SCAN and the screened hybrid HSE06 each relaxed all the atoms, at a fixed lattice. The learned potential PET-MAD, which knows no charge, relaxed 50 starts of the bare defect and 86 with the passivant, and proposed their forms. Rough neutral single points, and then the relaxed states' orbitals, suggested which charges could be stable with the Fermi level between about -0.2 and 4.2 eV on HSE06's scale below. No charge past ±4 was tried, nor past ±2 in a cell that differs from the clean one only by an O atom or an added H. r²SCAN relaxed the likeliest forms, and any that were built by rule, with the charge +2, +1 or 0 when bare and +1 or 0 with the passivant. In each charge that the bare defect or the passivated one held, it also relaxed any new form among the lowest two that another learned potential found from those forms and 32 or more distortions. For the bare and the passivated defect that search had two rounds, whose starts and forms are counted together, repeats included. The second had more and other distortions, and handed up to twice as many forms to r²SCAN. HSE06 relaxed the lowest of them, and further starts. Each charge's lowest state was then solved again with a free spin and a search for lower electronic states. A charge counts only if it stays at the defect, and its periodic images are removed by this study's own solution of Komsa and Pasquarello's model for layered dielectrics. The single points are only of the charges that HSE06 holds. So small a cell can't show a shallow level. A layer's band edges are calculated apart, in the same functional on a k-mesh, and lined up by the potential at its inner atoms. They are the bulk material's, and lack a thin layer's confinement, though a monolayer's are those of the lone sheet. A crystal's have r²SCAN's shift from spin–orbit coupling, which nothing else has, and a glass's lie in the tails of its bands. No energy has vibrations or temperature.", "known_errors": "Against 10 measured activation energies of H₂'s reaction with dangling bonds and of the H's loss, with zero-point terms, HSE06 was 0.35 eV off on average (16% of their size). That missed our marks, but beat predicting no change between like cases. The others' mean misses were: HISS 0.36 eV (17%), r²SCAN 0.39 eV (18%). At the Si and Ge of a channel, its barriers counted from H₂ in the gas were on average 0.33 eV too low (21%), and its energies to free an H atom 0.48 eV too high (18%). Some of the measured barriers count from H₂ dissolved in the oxide, which could move that first error by 0.1 eV (6%) either way. Those are all in Si, SiGe, SiC or SiO₂, and no other material's, passivant's or step's energy was checked. r²SCAN's anharmonic X–H stretches were on average 2.6% from 12 measured ones, some of them on free surfaces. That failed our check, as it did no better between like cases than predicting no change. Against 10 measured levels of dangling bonds at Si and SiC under SiO₂, HSE06 was 0.58 eV off on average (28% of the gap). That failed our check, as it did no better between like cases than predicting no change. On Si its +1/0 levels were on average 0.31 eV too low (28%), and its 0/−1 levels 0.13 eV too high (12%). On SiC those of a C adatom over a second-layer C, which may not be the measured centre, were 2.01 eV too high (62%). Against 46 measured levels of main-group defects in bulk crystals, placed in the middle of such stacks' channels, HSE06 gave a value for 43, and was 0.13 eV off on average (7% of the gap). That missed our marks, but beat predicting no change between like cases. Against 24 measured levels of transition metals placed likewise, HSE06 was 0.18 eV off on average (13% of the gap). That passed our check. Against 9 measured levels in insulators, which are less surely assigned, HSE06 gave a value for 7, and was 0.54 eV off on average (8% of the insulator's calculated gap), mostly too low. That missed our marks, but beat predicting no change between like cases. Against 36 measured valence offsets at insulators, HSE06 was 0.73 eV off on average (36% of their size), mostly too low. That missed our marks, but beat predicting no change between like cases. HSE06's isotropic hyperfine couplings were a median of 22% from 9 measured ones. That missed our marks, but beat predicting no change between like cases. A 4×4 k-mesh moved r²SCAN's formation energies of seven defects by up to 0.03 eV (about 1%) in a stack on Si that is 12 Å wide, and a Si vacancy's by 0.18 eV (about 5%) in one of 11 Å. The search for forms had one round unless the method says two, and it can miss a lower one, above all in a glass. After one round, a harder search put some charge over 0.1 eV lower in r²SCAN in 18 of 70 random defects, by 0.55 eV on average (19% of those formation energies) and up to 1.3. After two, a third round did so in 8 of 50 others, by 0.47 eV on average (23% of those formation energies) and up to 1.0. A state with fewer than two unpaired electrons had our DFT code's light search for lower electronic states, and its standard one lowered none of 180 such states. In 139 defects, VASP's r²SCAN levels on the same structures differed by 0.02 eV on average (0.8% of the first layer's HSE06 gap). In 73 cases drawn at random, a wider search from another seed found a passivated form over 0.1 eV lower in r²SCAN for 21, by up to 3.44 eV (74% of its binding energy). In 69 cases, VASP's r²SCAN binding energy on the same structures differed by 0.03 eV on average (0.5%).", "notes": ["The lone interstitial: In HSE06's charge −1 it brings the new bonds In3–O212, Al128–F231, Al133–O230, Al139–O204, Al155–O221 and Al164–F231. Charge +1 is lower in part of the gap, with holes in a new bond between two of the stack's anions beside the F.", "Bare: In HSE06 these atoms have left their sites in the clean stack, by up to 2.2 Å: in charge +2, Al164. The energies and levels of such a charge include that rearrangement.", "Bare: No vacancy was annealed. An ionic glass can close up around an ionised one, so charge +2 may reach lower forms, which would raise its levels. In two bulk cells of amorphous IGZO, anneals gained 0.5 to 0.9 eV, though much of that may have been the glass's own ageing.", "Bare: The defect may have further levels in its own layer's wider gap, since a charge whose orbital lies in the bands of bixbyite In₂O₃ can't be kept on it here.", "Bare: A level within about 1 eV of an edge of amorphous Al₂O₃ may be that of a carrier which the glass traps by itself, beside the defect.", "Bare: At a level outside the gap of bixbyite In₂O₃, one of the two charges would in time give its carrier to those bands. It stays at the defect here, since this thin cell's gap is wider or its own atoms hold it.", "With the passivant: Other charges were tried only in r²SCAN, which gave none that HSE06 took up. This cell can't show a shallow level.", "With the passivant: The defect may have further levels in its own layer's wider gap, since a charge whose orbital lies in the bands of bixbyite In₂O₃ can't be kept on it here."], "conventions": "Edges, levels and orbitals count from each functional's own valence edge of bixbyite In₂O₃, where that layer comes nearest to the bare defect, though a lone interstitial inside that layer counts from the edge at its own place. A built-in field makes that edge vary with depth, which moves any energy that changes the charge. A binding energy is what it takes to remove the passivant, and a reaction energy is negative where passivation gives energy off. An energy at an edge or at mid-gap has the Fermi level there in bixbyite In₂O₃, and each defect in its lowest held charge. Atoms keep their numbers in the clean stack, added ones follow those, and z runs across the layers. Each near atom is at its periodic image nearest the defect, so a bond may cross the cell's edge. An IAO charge is an atom's charge in our DFT code's intrinsic atomic orbitals.", "band_edges_eV": {"HSE06": {"bixbyite In₂O₃": {"valence": 0.0, "conduction": 2.6}, "amorphous Al₂O₃": {"valence": -0.1, "conduction": 5.34}}, "HISS": {"bixbyite In₂O₃": {"valence": 0.0, "conduction": 3.55}, "amorphous Al₂O₃": {"valence": -0.17, "conduction": 6.33}}, "TASK": {"bixbyite In₂O₃": {"valence": 0.0, "conduction": 2.67}, "amorphous Al₂O₃": {"valence": -0.04, "conduction": 6.07}}, "r²SCAN": {"bixbyite In₂O₃": {"valence": 0.0, "conduction": 1.67}, "amorphous Al₂O₃": {"valence": 0.02, "conduction": 4.4}}, "G₀W₀ from HSE06, in the bulk crystal, on HSE06's scale, with no like correction to the defect's levels": {"known_error": "G₀W₀'s edges aren't shown to be better than the hybrids'. It has no vertex terms or vibrations, its gap of Si is 1.41 eV, or 26% over the 1.12 measured at room temperature, and a start from r²SCAN made seven crystals' gaps 6 to 15% narrower.", "bixbyite In₂O₃": {"valence": -0.86, "conduction": 2.54}}}, "binding_energy_eV": {"against a free F atom": {"at the valence edge": {"r²SCAN": 3.09}, "at mid-gap": {"HSE06": 3.27, "HISS": 3.19, "r²SCAN": 3.92}, "at the conduction edge": {"HSE06": 4.57, "HISS": 4.96, "r²SCAN": 4.76}}, "against interstitial F, as found at one place 5.2 Å into the amorphous Al₂O₃": {"at the valence edge, with that in its lowest charge, which in HSE06 is +1": {"HSE06": -0.3}}}, "reaction_energy_at_mid-gap_eV": {"exchanging atoms with F₂ molecules": {"HSE06": -2.5, "HISS": -2.54, "r²SCAN": -3.07}}, "effect on the gap of bixbyite In₂O₃": {"bare, it has the charge +2 across the gap, as a fixed charge or an ionised donor; with the passivant, it has the charge +1 across the gap, as a fixed charge or an ionised donor": ["HSE06", "HISS", "r²SCAN"]}, "lowest_held_charges_as_the_Fermi_level_rises_through_that_gap": {"bare": {"HSE06": ["+2"], "HISS": ["+2"], "TASK": ["+2"], "r²SCAN": ["+2"]}, "passivated": {"HSE06": ["+1"], "HISS": ["+1"], "r²SCAN": ["+1"]}}, "charge_transition_levels_eV": {"bare": {"+2/0": {"HSE06": 4.36, "HISS": 5.11, "TASK": 3.93, "r²SCAN": 3.59}}, "passivated": "No deep level was found."}, "agreement_of_the_functionals": {"spread_of_the_binding_energy_at_mid-gap": "0.73 eV, or 22% of HSE06's binding energy", "all_give_the_reaction_with_the_elements_one_sign": true, "all_give_one_effect_on_the_gap": true}, "bare_at_mid-gap_in_HSE06": [{"charge": "+2", "net_spin_moment_mu_B": 0, "atoms": [{"atom": "Al140", "bonds_angstrom": {"O227": 1.706, "O224": 1.729, "O205": 1.802, "O216": 1.808}, "bond_angles_degrees": [99.5, 100.3, 104.5, 111.1, 114.0, 123.1], "iao_charge": 1.3, "iao_charge_in_the_clean_stack": 1.31}, {"atom": "Al143", "bonds_angstrom": {"O113": 1.766, "O206": 1.782, "O120": 1.783, "O114": 1.811}, "bond_angles_degrees": [90.2, 96.5, 106.3, 114.3, 117.7, 122.9], "iao_charge": 1.37, "iao_charge_in_the_clean_stack": 1.31}, {"atom": "Al164", "bonds_angstrom": {"O196": 1.838, "O225": 1.911, "O171": 1.935, "O221": 1.949, "O199": 1.975, "O180": 2.046}, "iao_charge": 1.3, "iao_charge_in_the_clean_stack": 1.33}, {"atom": "In47", "bonds_angstrom": {"O98": 2.043, "O205": 2.087, "O99": 2.095, "O118": 2.136, "O216": 2.426}, "iao_charge": 1.26, "iao_charge_in_the_clean_stack": 1.26}, {"atom": "O219", "bonds_angstrom": {"Al160": 1.782, "Al130": 2.037, "In43": 2.123}, "bond_angles_degrees": [103.0, 119.6, 125.9], "iao_charge": -0.84, "iao_charge_in_the_clean_stack": -0.87}, {"atom": "In48", "bonds_angstrom": {"O172": 2.059, "O97": 2.073, "O100": 2.09, "O114": 2.117, "O193": 2.4}, "iao_charge": 1.27, "iao_charge_in_the_clean_stack": 1.26}, {"atom": "O206", "bonds_angstrom": {"Al143": 1.782, "Al156": 1.804, "In46": 2.156}, "bond_angles_degrees": [96.7, 127.1, 136.1], "iao_charge": -0.87, "iao_charge_in_the_clean_stack": -0.82}, {"atom": "Al125", "bonds_angstrom": {"O184": 1.717, "O201": 1.828, "O223": 1.828, "O200": 1.854}, "bond_angles_degrees": [92.8, 97.5, 97.6, 109.9, 117.6, 141.5], "iao_charge": 1.35, "iao_charge_in_the_clean_stack": 1.33}], "distances_across_the_defect_angstrom": {"Al140–Al143": 3.9, "Al140–Al164": 4.9, "Al143–Al164": 5.12}, "new_bonds_angstrom": {"In41–O190": 2.5, "Al130–O219": 2.04, "Al140–O216": 1.81, "Al153–O215": 1.95, "Al164–O180": 2.05, "Al164–O196": 1.84, "Al164–O221": 1.95}, "broken_bonds_angstrom": {"In47–O219": 2.55, "In48–O206": 3.11, "Al125–O215": 2.52, "Al133–O196": 2.91, "Al148–O210": 2.54, "Al150–O165": 2.68, "Al150–O196": 3.23, "Al156–O180": 2.65, "Al164–O184": 3.51}, "largest_move_of_a_host_atom_angstrom": {"within 5 Å": 2.19, "beyond": 0.75}, "included_correction_for_periodic_images_eV": 0.11}], "passivated_in_HSE06": [{"charge": "+1", "net_spin_moment_mu_B": 0, "atoms": [{"atom": "F231", "bonds_angstrom": {"Al143": 1.77, "Al140": 1.948}, "bond_angles_degrees": [140.8], "iao_charge": -0.5}, {"atom": "Al148", "bonds_angstrom": {"O230": 1.768, "O191": 1.807, "O170": 1.827, "O198": 1.849, "O210": 2.022}, "iao_charge": 1.3, "iao_charge_in_the_clean_stack": 1.27}, {"atom": "O165", "bonds_angstrom": {"Al155": 1.783, "Al133": 1.918, "Al150": 2.063, "Al128": 2.222}, "bond_angles_degrees": [79.2, 83.9, 87.8, 89.6, 129.2, 137.6], "iao_charge": -0.87, "iao_charge_in_the_clean_stack": -0.86}], "new_bonds_angstrom": {"Al128–O165": 2.22, "Al140–O216": 2.07, "Al140–F231": 1.95, "Al143–F231": 1.77, "Al164–O221": 1.9}, "broken_bonds_angstrom": {"Al148–O165": 2.54}, "largest_move_of_a_host_atom_angstrom": {"within 5 Å": 0.94, "beyond": 0.4}, "included_correction_for_periodic_images_eV": 0.06, "near_atoms_angstrom": {"F231": [0.0, 0.0, 0.0], "Al143": [1.19, 1.18, -0.56], "Al140": [-1.2, -1.37, -0.69], "O224": [-1.72, -1.52, 0.98], "O206": [2.27, -0.3, -1.09], "O113": [-0.27, 2.18, -1.4], "O227": [-2.03, -0.24, -1.68], "O205": [0.02, -2.25, -1.64], "O120": [1.82, 1.98, 0.94], "O199": [2.75, -0.65, 1.44], "O171": [1.41, -2.72, 0.84], "O184": [0.85, 0.14, 3.08], "Al164": [1.46, -1.56, 2.42], "Al156": [2.84, -1.83, 0.08], "In46": [1.59, -1.45, -2.76], "In41": [-1.28, 1.1, -3.11], "Al130": [-1.69, 3.01, -0.75], "O230": [-2.67, -2.66, 2.93], "O170": [-1.95, 4.75, 3.19], "Al133": [4.51, -3.08, 2.83], "Al148": [-2.88, -4.06, 4.0], "O191": [-1.63, -3.65, 5.24], "Al128": [2.93, -3.08, 5.11], "O210": [-4.6, -4.65, 3.11], "O165": [-5.06, -2.93, 4.65], "Al155": [-5.0, -1.49, 5.7], "O198": [-3.52, 4.88, 5.23], "Al150": [4.88, -4.97, 4.87]}}], "higher_forms_with_the_passivant": {"charge +1": {"r²SCAN": [{"eV_higher": 0.35, "net_spin_moment_mu_B": 0, "new_bonds_angstrom": {"Al140–O216": 1.85, "Al143–F231": 1.83, "Al164–F231": 1.92}}, {"eV_higher": 0.47, "net_spin_moment_mu_B": 0, "new_bonds_angstrom": {"Al128–O165": 2.21, "Al133–O230": 1.86, "Al140–O216": 2.02, "Al143–F231": 1.75, "Al159–O171": 1.84, "Al164–O221": 1.76}, "broken_bonds_angstrom": {"Al133–O196": 2.92, "Al133–O221": 3.05, "Al148–O165": 2.66, "Al159–O230": 2.86, "Al164–O171": 2.7}}]}}, "charges_tried_and_not_held_with_the_passivant": {"r²SCAN": {"0": "an electron lay in the stack's own empty states, wholly or in part"}}, "run_times": ["r²SCAN relaxation in our DFT code, 52 runs (229 to 231 atoms): 48 to 1,258 s each on 16 vCPUs (AMD EPYC, Intel Xeon, Intel Xeon 6975P-C, Intel Xeon Platinum 8259CL).", "search of the defect's forms with the learned potential PET-MAD, 6 runs (229 to 231 atoms): 260 to 579 s each on 16 vCPUs (AMD EPYC, Intel Xeon).", "r²SCAN single point with a search for lower states in our DFT code, 8 runs (229 to 231 atoms): 100 to 514 s each on 16 vCPUs (AMD EPYC, Intel Xeon, Intel Xeon 6975P-C).", "r²SCAN rough single points on the proposed forms in our DFT code, 16 runs (229 to 231 atoms): 41 to 335 s each on 16 vCPUs (AMD EPYC, Intel Xeon, Intel Xeon 6975P-C).", "relaxations with a learned potential, and not DFT, 10 runs (229 to 231 atoms): 7 to 28 s each on one shared H100.", "HSE06 relaxation in our DFT code, 5 runs (229 to 230 atoms): 186 to 1,247 s each on 16 vCPUs (AMD EPYC, AMD EPYC 9755).", "HSE06 single point with a search for lower states in our DFT code, 4 runs (229 to 230 atoms): 371 to 732 s each on 32 vCPUs (AMD EPYC, Intel Xeon).", "HISS single point with a search for lower states in our DFT code, 4 runs (229 to 230 atoms): 462 to 992 s each on 32 vCPUs (AMD EPYC, AMD EPYC 9755).", "TASK single point with a search for lower states in our DFT code, 3 runs (229 to 230 atoms): 94 to 157 s each on 16 vCPUs (AMD EPYC, Intel Xeon).", "HSE06 relaxation in our DFT code, 4 runs (231 atoms): 12 to 23 s each on one H200.", "HSE06 single point with a search for lower states in our DFT code, 3 runs (231 atoms): 26 to 43 s each on one H200."]}